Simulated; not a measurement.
{"formula": "Ca3La3(BO3)5", "space_group": "P6_3mc", "property": "Raman spectrum", "method": {"name": "harmonic modes at Γ, from force constants, Born charges and Raman tensors by perturbation theory in r²SCAN, with Placzek's formula for a powder's areas at 532 nm and 300 K, off resonance", "program": "The DFT code, with our own scripts for the modes, their symmetries and their areas", "known_error": "In our tests on 40 insulators, half of 110 measured Raman lines were met within 1.4%, and nine in ten within 7%; the line of largest area was the one that is measured strongest in 8 of 10 crystals (whose spectra we took from memory), and no efficiency was set against a measured one."}, "notes": ["Strongest means of largest area. Widths aren't calculated, and a narrow line may stand taller.", "Only a few kinds of bond are examined in naming a mode's motion, so it may also stretch others.", "Stability away from Γ wasn't calculated.", "The remaining notes are on the crystal's structure and ground state.", "The gap in r²SCAN is typically 20 to 30% too narrow, by our tests."], "caution": "Some of these results are doubtful; see the notes after them.", "structure": {"cell": {"a": 10.52, "c": 6.393}, "sites": [["Ca", "6c", 0.473, 0.527, 0], ["La", "6c", 0.1563, 0.8437, 0.3202], ["B", "2a", 0, 0, 0.4852], ["B", "2b", "1/3", "2/3", 0.3355], ["B", "6c", 0.1989, 0.8011, 0.7863], ["O", "6c", 0.0754, 0.9246, 0.9786], ["O", "6c", 0.2265, 0.7735, 0.9839], ["O", "6c", 0.4096, 0.5904, 0.3351], ["O", "12d", 0.0724, 0.3738, 0.685]], "relaxed_in": "r²SCAN", "starting_structure": "a measured one from the Crystallography Open Database"}, "values": {"lines_allowed_by_symmetry": 67, "strongest_line_cm-1": 351, "strongest_line_percent_of_area": 9, "strongest_line_efficiency_1e-9_per_cm_per_sr": 16, "total_efficiency_1e-9_per_cm_per_sr": 180, "lines": [{"frequency_cm-1": 90, "symmetry": "E2", "area_percent_of_strongest": 9, "kinetic_energy_and_motion": "La 95%"}, {"frequency_cm-1": 91, "symmetry": "E1", "area_percent_of_strongest": "<1", "kinetic_energy_and_motion": "La 75%"}, {"frequency_cm-1": 100, "symmetry": "E1", "area_percent_of_strongest": 3, "kinetic_energy_and_motion": "La 75%, O 16%"}, {"frequency_cm-1": 106, "symmetry": "E2", "area_percent_of_strongest": 11, "kinetic_energy_and_motion": "La 65%, O 18%"}, {"frequency_cm-1": 139, "symmetry": "E2", "area_percent_of_strongest": "<1", "kinetic_energy_and_motion": "La 68%, O 17%"}, {"frequency_cm-1": 140, "symmetry": "A1", "area_percent_of_strongest": 28, "kinetic_energy_and_motion": "La 46%, Ca 40%"}, {"frequency_cm-1": 153, "symmetry": "E1", "area_percent_of_strongest": 32, "kinetic_energy_and_motion": "O 49%, La 37%; stretches La–O"}, {"frequency_cm-1": 154, "symmetry": "A1", "area_percent_of_strongest": 24, "kinetic_energy_and_motion": "O 62%, La 20%, B 15%; shifts BO₃ groups"}, {"frequency_cm-1": 156, "symmetry": "E2", "area_percent_of_strongest": 5, "kinetic_energy_and_motion": "La 34%, O 32%, Ca 29%"}, {"frequency_cm-1": 158, "symmetry": "E1", "area_percent_of_strongest": 57, "kinetic_energy_and_motion": "O 62%, La 22%; stretches La–O"}, {"frequency_cm-1": 159, "symmetry": "E2", "area_percent_of_strongest": "<1", "kinetic_energy_and_motion": "O 68%, Ca 25%; stretches La–O"}, {"frequency_cm-1": 159, "symmetry": "A1", "area_percent_of_strongest": 22, "kinetic_energy_and_motion": "La 67%, O 21%"}, {"frequency_cm-1": 179, "symmetry": "E2", "area_percent_of_strongest": 9, "kinetic_energy_and_motion": "Ca 49%, O 40%"}, {"frequency_cm-1": 188, "symmetry": "E1", "area_percent_of_strongest": 18, "kinetic_energy_and_motion": "O 73%; shifts BO₃ groups"}, {"frequency_cm-1": 199, "symmetry": "E2", "area_percent_of_strongest": "<1", "kinetic_energy_and_motion": "O 65%, Ca 22%"}, {"frequency_cm-1": 203, "symmetry": "E1", "area_percent_of_strongest": 45, "kinetic_energy_and_motion": "O 74%, Ca 21%; stretches La–O"}, {"frequency_cm-1": 212, "symmetry": "E1", "area_percent_of_strongest": 15, "kinetic_energy_and_motion": "O 74%; shifts BO₃ groups"}, {"frequency_cm-1": 213, "symmetry": "E2", "area_percent_of_strongest": 67, "kinetic_energy_and_motion": "O 82%; stretches La–O"}, {"frequency_cm-1": 218, "symmetry": "A1", "area_percent_of_strongest": 9, "kinetic_energy_and_motion": "Ca 60%, O 29%"}, {"frequency_cm-1": 222, "symmetry": "E2", "area_percent_of_strongest": 3, "kinetic_energy_and_motion": "O 59%, Ca 26%; shifts BO₃ groups"}, {"frequency_cm-1": 241, "symmetry": "A1", "area_percent_of_strongest": 25, "kinetic_energy_and_motion": "Ca 52%, O 34%"}, {"frequency_cm-1": 244, "symmetry": "E2", "area_percent_of_strongest": 8, "kinetic_energy_and_motion": "O 68%, B 16%; shifts BO₃ groups"}, {"frequency_cm-1": 247, "symmetry": "E1", "area_percent_of_strongest": 15, "kinetic_energy_and_motion": "O 84%; shifts BO₃ groups"}, {"frequency_cm-1": 252, "symmetry": "E1", "area_percent_of_strongest": "<1", "kinetic_energy_and_motion": "Ca 54%, O 40%"}, {"frequency_cm-1": 254, "symmetry": "E2", "area_percent_of_strongest": 24, "kinetic_energy_and_motion": "O 55%, Ca 40%; stretches La–O"}, {"frequency_cm-1": 260, "symmetry": "E1", "area_percent_of_strongest": 74, "kinetic_energy_and_motion": "O 82%; stretches La–O"}, {"frequency_cm-1": 261, "symmetry": "A1", "area_percent_of_strongest": 48, "kinetic_energy_and_motion": "O 80%"}, {"frequency_cm-1": 278, "symmetry": "E1", "area_percent_of_strongest": 2, "kinetic_energy_and_motion": "Ca 66%, O 29%"}, {"frequency_cm-1": 280, "symmetry": "E2", "area_percent_of_strongest": 27, "kinetic_energy_and_motion": "O 58%, Ca 32%"}, {"frequency_cm-1": 289, "symmetry": "E2", "area_percent_of_strongest": "<1", "kinetic_energy_and_motion": "O 83%; turns BO₃ groups"}, {"frequency_cm-1": 297, "symmetry": "E1", "area_percent_of_strongest": 33, "kinetic_energy_and_motion": "O 83%; turns BO₃ groups"}, {"frequency_cm-1": 302, "symmetry": "A1", "area_percent_of_strongest": 50, "kinetic_energy_and_motion": "O 66%, B 28%; shifts BO₃ groups"}, {"frequency_cm-1": 315, "symmetry": "A1", "area_percent_of_strongest": 41, "kinetic_energy_and_motion": "O 81%"}, {"frequency_cm-1": 331, "symmetry": "E1", "area_percent_of_strongest": 4, "kinetic_energy_and_motion": "O 72%, Ca 21%"}, {"frequency_cm-1": 339, "symmetry": "E2", "area_percent_of_strongest": 9, "kinetic_energy_and_motion": "O 90%; turns BO₃ groups"}, {"frequency_cm-1": 351, "symmetry": "E2", "area_percent_of_strongest": 100, "kinetic_energy_and_motion": "O 97%; turns BO₃ groups"}, {"frequency_cm-1": 361, "symmetry": "E1", "area_percent_of_strongest": 4, "kinetic_energy_and_motion": "O 57%, Ca 37%"}, {"frequency_cm-1": 374, "symmetry": "E2", "area_percent_of_strongest": 3, "kinetic_energy_and_motion": "O 71%, B 17%; shifts BO₃ groups"}, {"frequency_cm-1": 391, "symmetry": "E1", "area_percent_of_strongest": 4, "kinetic_energy_and_motion": "O 73%, Ca 18%; stretches La–O"}, {"frequency_cm-1": 565, "symmetry": "E2", "area_percent_of_strongest": 10, "kinetic_energy_and_motion": "O 90%; bends BO₃ groups"}, {"frequency_cm-1": 573, "symmetry": "E1", "area_percent_of_strongest": 1, "kinetic_energy_and_motion": "O 90%; bends BO₃ groups"}, {"frequency_cm-1": 585, "symmetry": "E1", "area_percent_of_strongest": 10, "kinetic_energy_and_motion": "O 90%; bends BO₃ groups"}, {"frequency_cm-1": 587, "symmetry": "E2", "area_percent_of_strongest": 1, "kinetic_energy_and_motion": "O 89%; bends BO₃ groups"}, {"frequency_cm-1": 593, "symmetry": "A1", "area_percent_of_strongest": 10, "kinetic_energy_and_motion": "O 89%; bends BO₃ groups"}, {"frequency_cm-1": 611, "symmetry": "E1", "area_percent_of_strongest": "<1", "kinetic_energy_and_motion": "O 93%; bends BO₃ groups"}, {"frequency_cm-1": 616, "symmetry": "E2", "area_percent_of_strongest": "<1", "kinetic_energy_and_motion": "O 91%; bends BO₃ groups"}, {"frequency_cm-1": 637, "symmetry": "E2", "area_percent_of_strongest": 2, "kinetic_energy_and_motion": "O 94%; bends BO₃ groups"}, {"frequency_cm-1": 651, "symmetry": "E1", "area_percent_of_strongest": 4, "kinetic_energy_and_motion": "O 92%; bends BO₃ groups"}, {"frequency_cm-1": 706, "symmetry": "E1", "area_percent_of_strongest": 5, "kinetic_energy_and_motion": "B 74%, O 26%; bends BO₃ groups"}, {"frequency_cm-1": 707, "symmetry": "E2", "area_percent_of_strongest": 1, "kinetic_energy_and_motion": "B 73%, O 27%; bends BO₃ groups"}, {"frequency_cm-1": 722, "symmetry": "A1", "area_percent_of_strongest": 2, "kinetic_energy_and_motion": "B 76%, O 23%; bends BO₃ groups"}, {"frequency_cm-1": 729, "symmetry": "A1", "area_percent_of_strongest": "<1", "kinetic_energy_and_motion": "B 77%, O 23%; bends BO₃ groups"}, {"frequency_cm-1": 744, "symmetry": "A1", "area_percent_of_strongest": 7, "kinetic_energy_and_motion": "B 73%, O 27%; bends BO₃ groups"}, {"frequency_cm-1": 907, "symmetry": "A1", "area_percent_of_strongest": 4, "kinetic_energy_and_motion": "O 100%; stretches B–O symmetrically"}, {"frequency_cm-1": 932, "symmetry": "A1", "area_percent_of_strongest": 67, "kinetic_energy_and_motion": "O 99%; stretches B–O symmetrically"}, {"frequency_cm-1": 933, "symmetry": "E2", "area_percent_of_strongest": "<1", "kinetic_energy_and_motion": "O 99%; stretches B–O symmetrically"}, {"frequency_cm-1": 935, "symmetry": "E1", "area_percent_of_strongest": 4, "kinetic_energy_and_motion": "O 99%; stretches B–O symmetrically"}, {"frequency_cm-1": 940, "symmetry": "A1", "area_percent_of_strongest": 5, "kinetic_energy_and_motion": "O 100%; stretches B–O symmetrically"}, {"frequency_cm-1": 1196, "symmetry": "E2", "area_percent_of_strongest": 25, "kinetic_energy_and_motion": "B 76%, O 24%; stretches B–O antisymmetrically"}, {"frequency_cm-1": 1201, "symmetry": "E1", "area_percent_of_strongest": "<1", "kinetic_energy_and_motion": "B 76%, O 24%; stretches B–O antisymmetrically"}, {"frequency_cm-1": 1234, "symmetry": "E1", "area_percent_of_strongest": 14, "kinetic_energy_and_motion": "B 75%, O 25%; stretches B–O antisymmetrically"}, {"frequency_cm-1": 1265, "symmetry": "E2", "area_percent_of_strongest": 5, "kinetic_energy_and_motion": "B 73%, O 27%; stretches B–O antisymmetrically"}, {"frequency_cm-1": 1292, "symmetry": "E2", "area_percent_of_strongest": "<1", "kinetic_energy_and_motion": "B 73%, O 27%; stretches B–O antisymmetrically"}, {"frequency_cm-1": 1300, "symmetry": "E1", "area_percent_of_strongest": 5, "kinetic_energy_and_motion": "B 74%, O 26%; stretches B–O antisymmetrically"}, {"frequency_cm-1": 1305, "symmetry": "A1", "area_percent_of_strongest": 12, "kinetic_energy_and_motion": "B 74%, O 25%; stretches B–O antisymmetrically"}, {"frequency_cm-1": 1315, "symmetry": "E1", "area_percent_of_strongest": 27, "kinetic_energy_and_motion": "B 73%, O 27%; stretches B–O antisymmetrically"}, {"frequency_cm-1": 1317, "symmetry": "E2", "area_percent_of_strongest": 18, "kinetic_energy_and_motion": "B 73%, O 27%; stretches B–O antisymmetrically"}], "optical_modes_by_where_symmetry_allows_them": {"Raman": "26E2", "Raman and infrared": "16A1 + 25E1", "neither Raman nor infrared": "9A2 + 17B1 + 9B2"}, "mean_electronic_permittivity": 3.42}, "ground_state": {"method": "r²SCAN", "program": "dft", "energy_above_hull_meV_per_atom": 0, "magnetic_order": "none"}, "notes_on_the_results": {"notes": ["The line at 260 cm⁻¹ is 74% as strong as the strongest, so the calculation's error could make them change places.", "For the three strongest lines, the sites with at least 15% of the kinetic energy are: O4 (75%) in the E2 line at 351 cm⁻¹; O4 (59%) in the E1 line at 260 cm⁻¹; O1 (53%) and O4 (19%) in the E2 line at 213 cm⁻¹. An element's sites are numbered in the structure's order.", "Polar modes are given at their transverse frequencies, with only the Raman area that is scattered within about 15 cm⁻¹ of those. Their longitudinal and oblique waves scatter at other frequencies, up to 1375 cm⁻¹, and are left out of the lines, the total and the shares."]}, "run_times": {"this_property": ["r²SCAN DFPT Γ-point phonons, permittivity and Born charges with their ground state (52 atoms, 36 k-points, further k-points of its own for the field's response): 6.3 min on 16 vCPUs (AMD EPYC).", "r²SCAN DFPT Raman tensors and χ⁽²⁾ with their ground state (52 atoms, 12 k-points, further k-points of its own for the field's response): 2.9 min on 16 vCPUs (AMD EPYC).", "Together these used 2.5 vCPU-hours."]}}